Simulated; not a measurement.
{"title": "SiF₂ leaving (*Si)₂SiF₂, on Si(111), with one H on each top Si atom (after 1 HF)", "sort": "desorption of a product", "process": "chemical etching, by neutral molecules or atoms in a vacuum, with no ions, light or solvent", "equation": "(*Si)₂SiF₂ → the surface without it + SiF₂(g)", "notation": "A star marks an atom that is bound to the rest of the solid, a dot a dangling bond, and (g) one molecule or atom in the gas.", "surface": "Si(111), with one H on each top Si atom. On the reacting Si atom, F took the place of H. The surface had already been through (*Si)₃SiF + HF(g) → (*Si)₂SiF₂ + *SiH. Each earlier step gave the lowest such product that a search found, whatever its barrier.", "series": [{"series": "A surface atom desorbs with its end groups (the atom's end groups: F₂; the atom's bonds to the solid: 2; the earlier steps: 1 × HF; what leaves with it: F₂)", "what_changes": "the surface and its site", "here": "Si(111), with one H on each top Si atom; site 1; (*Si)₂SiF₂"}, {"series": "A surface atom desorbs with its end groups (the surface: Si(111), with one H on each top Si atom; the site: 1; the atom's end groups: X₂; the atom's bonds to the solid: 2; the earlier steps: 1 × HX; what leaves with it: X₂)", "what_changes": "the halogen X", "here": "F"}], "method": {"slab": "The slab was cut from the bulk crystal, with 3 bilayers and an H-capped back. The lowest bilayer and its H are held. For this record DFT relaxed all but the 27 held atoms of the slab's 74 (Si₅₄H₁₈F₂), in a periodic cell of 11.53 by 11.53 Å at 120° (1.15 nm²) that is 25 Å high.", "dft": "Plane-wave PAW DFT, with a cutoff of 570 eV (around which the plane waves fade out), a 2×2 mesh of k-points shifted from Γ by 0.5 and 0.5 of a step, Gaussian smearing of 0.01 eV and a dipole correction. Each gas is one molecule in a box, at the same cutoff. Structures were converged on r²SCAN+rVV10's own forces, to 0.03 eV/Å unless a doubt says otherwise, by our optimiser, in which a learned potential only chooses the next point. Each energy is then a single point with a search for lower electronic states, magnetic ones included. The values in HSE06-D3(BJ), rev-vdW-DF2 and RPBE are such single points on r²SCAN+rVV10's structures, and not those methods' own minima or saddles. RPBE has no dispersion term, so can put a state that dispersion binds, as it does a large adsorbed molecule, far too high.", "search": "Paths were searched with the potential PET-MAD (PET-MAD-S 1.6, learned from r²SCAN without spin), with D3(BJ) added. From 2 choices of reacting atoms it relaxed 97 poses with the bonds half made, tried to climb from 4 of them to saddles, and drove the bonds from 10 other starts, and found 12 paths, repeats included. The choices were of these sorts: directly; with its two neighbours drawn together. 2 of the lowest paths were then tried in DFT. The record gives the lowest, preferring those without side reactions. A lower path, or another reaction altogether, may exist. Beside those counts, a second search from 23 new starts, with another learned potential, offered DFT two further paths. The path that is given came from it. The lowest product was also sought by a second search, from new starts.", "zero_point_terms": "They are harmonic, from the vibrations of 15 atoms at and around the reacting bonds, with all the others held."}, "known_errors": ["Against seven measured activation energies of eliminations from silanes, halodisilanes and germanes in the gas, r²SCAN+rVV10 with zero-point terms was off by 0.18 eV on average (8%), and missed our mark on the changes between like reactions (0.28 eV off, or about 100% of their mean size). On those molecules ωB97M-V (7%) and CCSD(T) (5%) met our marks. Taking SiF₂, SiCl₂, GeCl₂ or GeBr₂ out of a whole dimer on a perfect (100) terrace needed about twice the energy that their measured desorption temperatures imply (2.1 eV or 93% more, for an assumed prefactor of 10¹⁴ per second), which missed our mark, so a real face probably loses them by another route.", "In a random 44 steps with a whole barrier, a harder search from another seed moved that by a mean 0.04 eV (3%), and lowered no highest saddle by over 0.05 eV, but in two it found only a barrier 0.3 or 0.5 eV (5 or 48%) higher. Of eight with a partial or stray path, it lowered one by 1.05 eV (75% of those barriers' mean). Of 11 with no barrier, it gave a saddle in one. ", "Energies are electronic ones, extrapolated to no smearing, with no zero-point, thermal or entropy terms and no spin–orbit coupling. They hold for this slab and coverage, and the slab's size wasn't varied for this case.", "A surface that earlier steps prepared may not be in its lowest form. "], "reacting_bonds": {"mechanism_searched": "The reacting Si atom and its F₂ are drawn away from every atom that holds them.", "site_and_mechanism": "with its two neighbours drawn together", "bonds_to_break": ["Si46–Si43", "Si46–Si45"], "pairs_that_the_search_drew_together": ["Si43–Si45"]}, "outcome": "No saddle was found. The atoms were dragged into the product's bonding, and fell out of it when they were let go. So as far as it was followed, the step needs only the rise to the products apart. The rest of the way to the gas wasn't calculated.", "values": [{"quantity": "rise with no saddle", "definition": "The energy of the products apart less that of the surface before the step. r²SCAN+rVV10 found no saddle on the way. The other methods didn't test for one.", "eV": {"r²SCAN+rVV10": 3.26, "HSE06-D3(BJ)": 3.26, "rev-vdW-DF2": 2.65, "RPBE": 2.04}, "agreement": "The slab's 3 methods with dispersion span 0.61 eV, or 19% of r²SCAN+rVV10's value.", "zero_point_term_to_add_eV": {"r²SCAN+rVV10": -0.12}}, {"quantity": "reaction energy", "definition": "The energy of the products apart less that of the surface before the step. It's negative where the step releases energy. The surface after is the lowest of 2 relaxed forms.", "eV": {"r²SCAN+rVV10": 3.26, "HSE06-D3(BJ)": 3.26, "rev-vdW-DF2": 2.65, "RPBE": 2.04}, "agreement": "The slab's 3 methods with dispersion agree on the sign, and span 0.61 eV, or 19% of r²SCAN+rVV10's value. RPBE, without dispersion, has the same sign as r²SCAN+rVV10.", "zero_point_term_to_add_eV": {"r²SCAN+rVV10": -0.12}}], "notes": ["A separate search over sites and conformers found no product of this equation alone that lies more than 0.05 eV below this path's."], "states": {"about": "All of these are r²SCAN+rVV10's, unless a key names another method. An atom's number is its place in the cell, and a bonded neighbour is any atom within about 1.3 times the sum of the covalent radii, which at a saddle can be a mere contact. Energies count from the surface before the step, with any arriving gas far away. Stiff vibrations are the harmonic ones above 1300 cm⁻¹, of the atoms around the reacting bonds alone. Bader's charges are left out where their basins were doubtful, and on a slab with covalent bonds between like atoms, where their signs can mislead. Löwdin's are on another scale, and are too positive by the electrons that their orbitals miss, as their mean shows. A slab's gap and edges are those of the whole thin slab at its k-points, surface states and underside included, so they aren't the material's own. Those points omit Γ, so they can overstate even the slab's gap, and serve only to compare states. Where a molecule has no bound empty level, its LUMO is a state of its box. The dipole is the whole cell's, and is positive where its positive end is on top.", "in_order": [{"state": "the surface before the step", "is": "a minimum", "energy_eV": 0.0, "lengths_Å": {"Si46–Si43": 2.36, "Si46–Si45": 2.36, "Si43–Si45": 3.89}, "stiff_vibrations_per_cm": [2153, 2155, 2171, 2172], "bonded_neighbours_Å": {"Si43": "Si47 2.34, Si52 2.35, Si46 2.36, Si28 2.38", "Si45": "Si48 2.34, Si54 2.35, Si46 2.36, Si30 2.38", "Si46": "F73 1.61, F72 1.62, Si45 2.36, Si43 2.36"}, "loewdin_charges_e": {"Si43": -0.06, "Si45": -0.06, "Si46": 1.19, "mean of all atoms": 0.04}, "gap_eV": {"r²SCAN+rVV10": 1.48, "HSE06-D3(BJ)": 1.9}, "band_edges_from_the_vacuum_eV": {"r²SCAN+rVV10": {"highest_filled": -5.38, "lowest_empty": -3.9}, "HSE06-D3(BJ)": {"highest_filled": -5.63, "lowest_empty": -3.73}}, "dipole_e_Å": -0.2}, {"state": "the path's start", "is": "a minimum", "energy_eV": 0.0, "lengths_Å": {"Si46–Si43": 2.36, "Si46–Si45": 2.36, "Si43–Si45": 3.89}}, {"state": "the path's end", "is": "no minimum, but the point to which the atoms were dragged", "energy_eV": 3.05, "lengths_Å": {"Si46–Si43": 4.07, "Si46–Si45": 4.07, "Si43–Si45": 3.74}}, {"state": "the surface after the step", "is": "a minimum", "lengths_Å": {"Si43–Si45": 3.26}, "stiff_vibrations_per_cm": [2143, 2145, 2145, 2149], "bonded_neighbours_Å": {"Si43": "Si52 2.33, Si28 2.34, Si47 2.43", "Si45": "Si54 2.33, Si30 2.34, Si48 2.43"}, "loewdin_charges_e": {"Si43": 0.01, "Si45": 0.02, "mean of all atoms": 0.04}, "gap_eV": {"r²SCAN+rVV10": 0.77, "HSE06-D3(BJ)": 1.11}, "band_edges_from_the_vacuum_eV": {"r²SCAN+rVV10": {"highest_filled": -5.01, "lowest_empty": -4.24}, "HSE06-D3(BJ)": {"highest_filled": -5.21, "lowest_empty": -4.1}}, "dipole_e_Å": 0.0}, {"state": "the leaving gas", "is": "a molecule of SiF₂", "bonded_neighbours_Å": {"Si46": "F72 1.60, F73 1.60"}, "loewdin_charges_e": {"Si46": 1.11, "mean of all atoms": 0.06}, "homo_lumo_gap_eV": {"r²SCAN+rVV10": 4.47, "HSE06-D3(BJ)": 5.38}}]}, "structures": {"about": "Positions in Å of the reacting groups and the atoms that hold them, with the vacuum along +z. The minima and saddles are r²SCAN+rVV10's. The slab is periodic in its plane, so two bonded atoms may be printed a cell apart.", "the path's start": "Si28 1.95 5.52 11.48; Si30 3.84 2.25 11.49; Si43 1.84 5.53 13.87; Si45 3.78 2.15 13.87; Si46 3.28 4.11 15.09; Si47 1.88 7.76 14.57; Si48 5.74 1.07 14.57; Si52 -0.12 4.43 14.55; Si54 1.85 1.01 14.55; F72 2.31 3.55 16.26; F73 4.41 4.76 16.04", "the surface after the step": "Si28 1.93 5.51 11.42; Si30 3.81 2.25 11.42; Si43 2.04 5.27 13.75; Si45 3.66 2.45 13.75; Si47 2.00 7.58 14.51; Si48 5.65 1.27 14.51; Si52 0.03 4.38 14.52; Si54 1.88 1.16 14.52"}, "run_times": ["r²SCAN+rVV10 relaxation, with the learned potential PET-MAD choosing the steps, 8 runs (71 to 74 atoms): 26 to 212 s each on 16 vCPUs (AMD EPYC, Intel Xeon).", "r²SCAN+rVV10 single point, with a search for lower electronic states, 11 runs (71 to 74 atoms): 39 to 267 s each on 16 vCPUs (AMD EPYC, Intel Xeon).", "search for the lowest product with the learned potential PET-MAD and D3(BJ), 2 runs (74 atoms): 104 to 126 s each on 16 vCPUs (AMD EPYC, Intel Xeon).", "r²SCAN+rVV10 relaxation of a molecule in the DFT code, with the learned potential PET-MAD choosing the steps, 2 runs (2 to 3 atoms): 11 to 19 s each on 8 vCPUs (AMD EPYC).", "r²SCAN+rVV10 single point of a molecule in the DFT code, with a search for lower electronic states, 2 runs (2 to 3 atoms): 17 to 32 s each on 8 vCPUs (AMD EPYC, Intel Xeon).", "relaxations with the learned potential PET-MAD and D3(BJ) (74 atoms): 138 s on 8 vCPUs (AMD EPYC).", "search for the step's paths with the learned potential PET-MAD and D3(BJ) (74 atoms): 641 s on 16 vCPUs (AMD EPYC).", "starts for a second search with the learned potential PET-MAD and D3(BJ) (74 atoms): 131 s on 8 vCPUs (AMD EPYC).", "searches for saddles and their ends with a learned potential, and not DFT (74 atoms): 26 s on one shared H100.", "single points on a second search's paths with the learned potential PET-MAD and D3(BJ) (74 atoms): 49 s on 4 vCPUs (AMD EPYC).", "r²SCAN+rVV10 search for saddles and their ends in the DFT code, with the learned potential PET-MAD choosing the steps (74 atoms): 5,007 s on 16 vCPUs (AMD EPYC).", "first guesses at the step's saddles with the learned potential PET-MAD and D3(BJ) (74 atoms): 148 s on 16 vCPUs (AMD EPYC).", "relaxations with a learned potential, and not DFT (71 atoms): 12 s on one shared H100.", "checks of the proposed structures with the learned potential PET-MAD and D3(BJ) (74 atoms): 20 s on 8 vCPUs (AMD EPYC).", "rev-vdW-DF2 single point of a molecule in the DFT code, with a search for lower electronic states (3 atoms): 18 s on 8 vCPUs (Intel Xeon).", "RPBE single point of a molecule in the DFT code, with a search for lower electronic states (3 atoms): 11 s on 8 vCPUs (Intel Xeon).", "HSE06-D3(BJ) single point of a molecule in the DFT code, with a search for lower electronic states (3 atoms): 21 s on 8 vCPUs (Intel Xeon).", "rev-vdW-DF2 single point, with a search for lower electronic states, 2 runs (71 to 74 atoms): 35 to 98 s each on 16 vCPUs (AMD EPYC, Intel Xeon).", "RPBE single point, with a search for lower electronic states, 2 runs (71 to 74 atoms): 24 to 36 s each on 16 vCPUs (AMD EPYC).", "HSE06-D3(BJ) single point, with a search for lower electronic states, 2 runs (71 to 74 atoms): 12 to 16 s each on one H200.", "r²SCAN+rVV10 force constants by finite differences in the DFT code, 2 runs (71 to 74 atoms): 344 to 516 s each on 16 vCPUs (AMD EPYC).", "r²SCAN+rVV10 force constants by finite differences in the DFT code (3 atoms): 45 s on 8 vCPUs (AMD EPYC)."]}